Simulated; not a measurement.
{"formula": "Pd13Ga2", "space_group": "P-1", "property": "electric field gradients and quadrupole couplings", "method": {"name": "r²SCAN", "program": "our DFT code", "known_error": "In our tests on 74 crystals, 83 quadrupole couplings of various elements lay typically 10% from the measured ones, and within 25% four times in five, though small ones can be far off."}, "notes": ["The gradients are for atoms at rest. Vzz is the tensor's principal value of largest size. A coupling is the size of eQVzz/h, for the isotope's tabulated quadrupole moment Q (Stone, IAEA, INDC(NDS)-0833, 2021). A site's number counts its element's sites in the structure's order."], "caution": "Some of these results are doubtful; see the notes after them.", "values": {"sites": {"Pd1": {"Vzz_1e21_V_per_m2": -1.87, "asymmetry": 0.27, "isotope": "105Pd", "quadrupole_coupling_size_MHz": 29.8, "highest_NQR_line_MHz": 8.81}, "Pd2": {"Vzz_1e21_V_per_m2": -3.18, "asymmetry": 0.34, "isotope": "105Pd", "quadrupole_coupling_size_MHz": 50.8, "highest_NQR_line_MHz": 14.9}, "Pd3": {"Vzz_1e21_V_per_m2": 1.97, "asymmetry": 0.89, "isotope": "105Pd", "quadrupole_coupling_size_MHz": 31.5, "highest_NQR_line_MHz": 8.48}, "Pd4": {"Vzz_1e21_V_per_m2": -1.57, "asymmetry": 0.77, "isotope": "105Pd", "quadrupole_coupling_size_MHz": 25.0, "highest_NQR_line_MHz": 6.86}, "Pd5": {"Vzz_1e21_V_per_m2": 2.8, "asymmetry": 0.31, "isotope": "105Pd", "quadrupole_coupling_size_MHz": 44.7, "highest_NQR_line_MHz": 13.2}, "Pd6": {"Vzz_1e21_V_per_m2": -1.13, "asymmetry": 0.52, "isotope": "105Pd", "quadrupole_coupling_size_MHz": 18.1, "highest_NQR_line_MHz": 5.19}, "Pd7": {"Vzz_1e21_V_per_m2": 1.2, "asymmetry": 0.23, "isotope": "105Pd", "quadrupole_coupling_size_MHz": 19.1, "highest_NQR_line_MHz": 5.68}, "Ga": {"Vzz_1e21_V_per_m2": -3.04, "asymmetry": 0.14, "Vzz_axis": "at 29° to its shortest bond (to Pd)", "isotope": "69Ga", "quadrupole_coupling_size_MHz": 12.6, "highest_NQR_line_MHz": 6.31}}}, "structure": {"cell": {"a": 4.838, "b": 6.309, "c": 7.948, "alpha": 71.45, "beta": 75.17, "gamma": 81.97}, "sites": [["Pd", "1a", 0, 0, 0], ["Pd", "2i", 0.0558, 0.4064, 0.7215], ["Pd", "2i", 0.2099, 0.1881, 0.2158], ["Pd", "2i", 0.2589, 0.6001, 0.9372], ["Pd", "2i", 0.2976, 0.0013, 0.6549], ["Pd", "2i", 0.4223, 0.3954, 0.3975], ["Pd", "2i", 0.4746, 0.801, 0.1386], ["Ga", "2i", 0.1501, 0.7853, 0.46]], "relaxed_in": "r²SCAN", "starting_structure": "a calculated one from the Alexandria database"}, "ground_state": {"method": "r²SCAN", "program": "our DFT code", "energy_above_hull_meV_per_atom": 24, "magnetic_order": "none"}, "notes_on_the_results": {"notes": ["By Löwdin's projections, Ga's p orbital along the axis of Vzz holds 0.75 electrons, and the two across it 0.69 each on average. These counts move charge from anions to cations, so they compare only between sites with like neighbours, and to about 0.03 electron. In our tests an imbalance of under 0.2 electron followed the gradient poorly.", "The gradient at Pd1, Pd2, Pd3, Pd4, Pd5, Pd6 and Pd7 is what is left of large parts that cancel. In our repeats of gradients over 0.3 × 10²¹ V/m² that passed our other checks, our DFT code's and VASP's sizes differed by over a quarter at 3 of 36 sites of Pd and 12 of 55 of Pt.", "At Pd1, Pd2, Pd3, Pd4, Pd5, Pd6 and Pd7, a coarser mesh of k-points may change the gradient by up to a quarter, or by 0.04 × 10²¹ V/m² where it is small.", "Where the asymmetry is near 1, Vzz's sign and axis say little."]}, "run_times": {"this_property": ["Our DFT code, r²SCAN single point with electric field gradients, 2 runs (15 atoms): 40 s (420 k-points) and 77 s (910 k-points) on 16 vCPUs (AMD EPYC).", "Our DFT code, r²SCAN single point (15 atoms, 420 k-points): 80 s on 16 vCPUs (Intel Xeon).", "Together these used 53 vCPU-minutes."]}}